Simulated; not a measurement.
{"formula": "Sc4Cu2GaAl", "space_group": "R-3m", "property": "optical response and colour of a metal", "method": {"name": "r²SCAN", "program": "dft", "known_error": "In our tests on 21 metals, its reflectance near 633 nm missed the measured one by 4 percentage points in the median, but by 19 to 28 in copper, TiN and AuAl₂, and in an earlier test by 38 in VN."}, "notes": ["The spectrum is that of independent particles, without local fields or spin–orbit coupling. The free electrons' damping isn't calculated, but taken as 0.1 eV. The transitions between bands are smeared by 0.1 eV, and their lifetimes, which would smooth peaks and dips, are left out.", "A reflectance is a flat surface's at normal incidence, and the colour is that of its mirror reflection in daylight. They and ε are means over polarisations. The film is free-standing and has that mean ε, and the sunlight is AM1.5G. The sphere is far smaller than the wavelength, and a value for a range is a mean over photon energy.", "r²SCAN puts the filled d bands of Cu too high, so any transitions from them begin too low, in a true metal by some tenths of an eV.", "The lowest plasmon is taken as the first energy at which ε₁ rises through zero with an ε₂ under 2, or under 5 if that zero is sharp. The strongest peak of energy loss can lie far higher. Over 8 eV ε₁ often grazes zero, so the plasmon can be many eV wide, and another zero could have counted. Its energy hasn't been tested against measurement."], "structure": {"cell": {"a": 4.675, "c": 23.051}, "sites": [["Sc", "6c", 0, 0, 0.1226], ["Sc", "6c", 0, 0, 0.3735], ["Cu", "6c", 0, 0, 0.2418], ["Ga", "3a", 0, 0, 0], ["Al", "3b", 0, 0, 0.5]], "relaxed_in": "r²SCAN", "starting_structure": "a calculated one from the Alexandria database"}, "values": {"unscreened_plasma_energy_of_free_electrons_eV": 3.08, "polarisation_of_plasmon_and_onset": "none, as they are those of the mean ε", "lowest_plasmon_eV": 13.76, "interband_onset_eV": null, "reflectance_percent": {"450 nm": 42, "550 nm": 48, "633 nm": 49, "650 nm": 50}, "permittivity_at_633_nm": {"ε1": 1.3, "ε2": 16}, "interband_ε2": {"0.5 eV": 69, "0.75 eV": 24, "1 eV": 12, "1.25 eV": 14, "1.5 eV": 19, "2 eV": 16, "3 eV": 11, "5 eV": 9.5}, "colour_CIELAB": {"L*": 75, "a*": -2, "b*": 6, "C*": 6}, "sunlight_absorbed_by_an_opaque_piece_percent": 49, "daylight_through_a_10_nm_film_percent": 30, "width_of_hyperbolic_range_eV": 0.0, "absorption_of_a_small_sphere_in_water_um2_per_um3": {"400 to 700 nm": 17, "700 to 1350 nm": 7.1}, "mean_interband_ε2_from_800_to_2500_nm": 22}, "ground_state": {"method": "r²SCAN", "program": "dft", "energy_above_hull_meV_per_atom": 28, "magnetic_order": "none"}, "notes_on_the_results": {"notes": ["The free electrons' plasma energy is 3.08 eV (3.1 across c and 3.0 along c). The mean ε₁ first rises through zero at 1.08 eV, but with an ε₂ of 13 that is too damped to count as a plasmon. The lowest zero that is sharp, or has little loss, is the plasmon at 13.76 eV.", "Up to 8 eV, the mean ε₂ of the transitions between bands has local peaks of 21 at 1.6 eV and 9.7 at 6.0 eV. It is already over 1 at 0.3 eV, the lowest energy that is looked at, so no onset is given. A clear window, in which it stays under 1 just above the plasmon, is looked for only where the plasmon lies under 5 eV.", "The absorption of a small sphere of it in water has no strong, clear peak between 0.5 and 5 eV, but rises to 54 μm² per μm³ by 5 eV. The sphere's plasmon needs ε₁ near −3.5 and a small ε₂.", "From 5.75 eV to 5.84 eV, ε₁ is negative for one polarisation and positive for another. But to count as hyperbolic it has to be larger in size than ε₂ in both, and no such range is 0.05 eV wide. Within that stretch it comes nearest at 5.80 eV, where ε is −0.91 + 8.1i across c and 0.09 + 9.1i along c."]}, "run_times": {"this_property": ["r²SCAN single point with independent-particle optics (8 atoms, 500 k-points, 113 bands, k·p interpolation between the k-points): 57 s on 4 vCPUs (AMD EPYC)."]}}